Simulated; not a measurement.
{"formula": "CrSbO5", "space_group": "C2/c", "property": "refractive index and optical absorption", "method": {"name": "r²SCAN+U by independent particles, moved to HSE06's gap, without excitons, local fields, phonons or spin–orbit coupling", "program": "dft", "known_error": "We have no test on magnets, and in our tests on 54 other crystals with direct gaps over 1.2 eV, it missed the refractive index measured below the gap by 3% on average."}, "notes": ["The onsets share the error of HSE06's gap. In our tests on 44 magnetic insulators of 3d metals, HSE06 missed the measured gap, mostly an edge of absorption, by 0.7 eV on average, and was usually too wide.", "The remaining notes are on the crystal's structure and ground state.", "r²SCAN+U can choose the wrong magnetic order, or give one to a crystal that really has none."], "caution": "Some of these results are doubtful; see the notes after them.", "values": {"refractive_index_at_long_wavelengths": 2.07, "electronic_permittivity": 4.27, "refractive_index_at_589_nm": 2.18, "refractive_index_at_589_nm_by_polarisation": {"at 12° from c": 2.07, "at 35° from a": 2.22, "along b": 2.24}, "birefringence_at_long_wavelengths": 0.128, "birefringence_at_589_nm": 0.173, "abbe_number": null, "onset_of_direct_absorption_at_1_per_μm_eV": 2.56, "onset_above_band_gap_eV": 0.18, "onset_of_direct_absorption_at_10_per_μm_eV": 3.52, "direct_absorption_at_589_nm_per_μm": 0, "efficiency_of_an_ideal_solar_cell_0.5_μm_thick_by_direct_absorption_percent": 9.0}, "structure": {"cell": {"a": 6.821, "b": 8.603, "c": 7.157, "beta": 112.81}, "sites": [["Cr", "4e", 0, 0.3328, 0.25], ["Sb", "4a", 0, 0, 0], ["O", "4e", 0, 0.9167, 0.25], ["O", "8f", 0.0971, 0.2103, 0.1213], ["O", "8f", 0.1915, 0.4429, 0.421]], "relaxed_in": "r²SCAN+U (U = 1 eV on Cr)", "starting_structure": "a calculated one from the Open Quantum Materials Database"}, "ground_state": {"method": "r²SCAN+U", "program": "dft", "energy_above_hull_meV_per_atom": 120, "magnetic_order": "antiferromagnetic"}, "notes_on_the_results": {"notes": ["Every transition is moved up by 1.62 eV, which makes the least direct gap 2.55 eV, as in HSE06. The band gap in HSE06 is 2.38 eV, and without phonons nothing is absorbed between the two.", "The transition across r²SCAN+U's least direct gap is forbidden or nearly so: its Kane energy 2|p|²/m is under 0.01 eV. No transition at that point up to 3.0 eV higher has a mean Kane energy of 1 eV.", "Some polarisation reaches 1 per μm at 2.55 eV, and at 2.69 eV all of them do, a spread of 0.13 eV. The first polarisation lies at 9° from a and the last nearly perpendicular to the ab plane, 72° apart.", "Up to 10 eV, the mean ε₂, smoothed, has 5 peaks, of which the lowest in energy and the most prominent are 0.66 at 2.7 eV, 2.9 at 4.5 eV, 5.0 at 6.9 eV and 3.9 at 8.9 eV.", "The mean index rises by 0.1955 from 656 to 486 nm, for an Abbe number of 6.0, which doesn't count, since the crystal absorbs at or near those wavelengths.", "Sunlight (AM1.5G) offers 7.8 mA/cm² above the band gap of 2.38 eV, of which a film 500 nm thick on a mirror, with no reflection at its front, absorbs 4.7 by direct transitions. With only the radiative loss of a perfect absorber with that gap, a film's efficiency would be 9.0%. That is as uncertain as the absorption near the edge.", "The shift exceeds the gap that it corrects, so the strength of the absorption near the edge is uncertain. Where that absorption is strong, the index is uncertain too, even at long wavelengths. In a magnet one shift for all transitions is crude, and those within an ion's own shell, which colour many such crystals, are missing. If p, d or f levels of Sb form a band edge, spin–orbit coupling mixes them, which can brighten a weak or forbidden transition, though not one that parity forbids, and can shrink the spread between polarisations.", "The remaining notes are on the crystal's structure and ground state.", "In our tests on oxides of tetravalent or pentavalent Cr, so narrow a gap in r²SCAN with a U was typically a quarter of HSE06's. So it may be several times too narrow, though the only one that we could set against measurement was too wide."]}, "run_times": {"this_property": ["HSE06 single point with band energies (28 atoms, 3×3×3 k-mesh, bands at 7 k-points, spin-polarised): 80 s on 16 vCPUs (AMD EPYC).", "r²SCAN+U single point with independent-particle optics, 2 runs (28 atoms, 120 k-points, spin-polarised): 31 s (1 k-point for the optics, 56 empty bands) and 27 min (104 empty bands) on 16 vCPUs (AMD EPYC).", "Together these used 7.6 vCPU-hours."]}}